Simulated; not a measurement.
{"formula": "Fe3Sn2", "space_group": "R-3m", "property": "relaxed structure and ground state", "method": {"name": "revPBE+D3", "program": "dft", "in_general": "The crystal is relaxed with density functional theory in a plane-wave PAW code, using revPBE+D3, with spin. That is revPBE, a GGA functional, with the D3(BJ) correction for dispersion forces. DFT starts from a learned potential's guess (PET-MAD or PET-OMat) where that lies near the starting structure, and from the starting structure too where the guess goes far. A few collinear magnetic orders are tried wherever a moment survives, and the relaxation keeps the starting symmetry unless such an order lowers it. All this is at 0 K, for perfectly ordered crystals, without zero-point energy, spin–orbit coupling or a Hubbard U."}, "values": {"volume_Å3_per_atom": 15.43, "density_g_per_cm3": 8.72, "formation_energy_eV_per_atom": -0.051, "band_gap_eV": 0.0, "magnetic_order": "ferromagnetic", "net_spin_moment_μB_per_formula_unit": 6.13, "largest_atomic_spin_moment_μB": 2.13}, "structure": {"cell": {"a": 5.255, "c": 19.349}, "sites": [["Fe", "18h", 0.1625, 0.8375, 0.4478], ["Sn", "6c", 0, 0, 0.0988], ["Sn", "6c", 0, 0, 0.3316]], "relaxed_in": "revPBE+D3", "starting_structure": "a calculated one from the Materials Project", "before_relaxation": {"space_group": "R-3m", "cell": {"a": 5.327, "c": 20.003}, "sites": [["Fe", "18h", 0.1595, 0.8405, 0.4469], ["Sn", "6c", 0, 0, 0.1046], ["Sn", "6c", 0, 0, 0.3303]]}}, "notes_on_the_results": {"notes": ["Relaxed Fe₃Sn₂: space group R-3m, 10 atoms in the primitive cell, 15.43 Å³ per atom, 8.72 g/cm³", "Neighbours: Fe has 6 Fe (2 at 2.50, 2 at 2.56 and 2 at 2.69 Å) and 5 Sn at 2.65 to 2.80 Å. Sn1 has 9 Fe (6 at 2.65 and 3 at 2.80 Å). Sn2 has 6 Fe (3 at 2.68 and 3 at 2.69 Å) and 3 Sn at 3.03 Å.", "Formation energy: −0.051 eV per atom, from ferromagnetic bcc Fe (space group Im-3m) and white Sn (space group I4_1/amd; revPBE+D3 puts this form 96 meV per atom lower than grey Sn).", "Magnetism: ferromagnetic, with a net moment of 6.13 μB per formula unit (μ₀M = 0.926 T). The moments within atomic spheres, whose radii are about 0.4 of each atom's shortest bond and so grow with it, are Fe 2.13, Sn1 −0.08, Sn2 −0.06 μB.", "This is the lowest state found from 16 collinear starts. On the structure relaxed from parallel spins, rougher runs with fewer k-points give the states these energies in meV per Fe, by the share of Fe–Fe pairs that are opposed: parallel, 0; none at 2.50 Å, none at 2.69 Å and all at 4.43 Å, +15.4; none at 2.50 Å, 2/3 at 2.69 Å and 1/3 at 4.43 Å, +88; none at 2.50 Å, 2/3 at 2.69 Å and 2/3 at 4.43 Å, +98; all at 2.50 Å, none at 2.69 Å and none at 4.43 Å, +127. With each relaxed and with the full k-points, the best other state lies 14.6 meV per Fe higher. The list leaves out further states, from +128 up.", "Band gap (revPBE+D3): none, so it is a metal. The density of states at the Fermi level, averaged over about 0.1 eV, is 0.43 per eV per atom. Its spin polarisation is 45%, in favour of the majority spin."]}, "run_times": {"this_calculation": ["revPBE+D3 single point, 16 runs: from 5 s (10 atoms, 108 k-points, spin-polarised) to 51 s (10 atoms, 675 k-points, spin-polarised) on 4 vCPUs, summing to 5.6 min.", "revPBE+D3 single point, 5 runs (20 atoms, spin-polarised): from 8 s (128 k-points, light settings) to 37 s (392 k-points) on 16 vCPUs, summing to 81 s.", "revPBE+D3 relaxation, 3 runs (spin-polarised): from 10 s (20 atoms, 144 k-points, 4 steps) to 33 s (10 atoms, 245 k-points, 7 steps) on 16 vCPUs, summing to 54 s.", "revPBE+D3 single point, with its SCF unconverged (10 atoms, 245 k-points, spin-polarised, light settings): 1.9 min on 4 vCPUs (AMD EPYC).", "revPBE+D3 single point (10 atoms, 245 k-points, spin-polarised, light settings): 91 s on 16 vCPUs (Intel Xeon).", "revPBE+D3 single point with band energies (10 atoms, 784 k-points, bands at 165 k-points, spin-polarised): 1.9 min on 16 vCPUs (Intel Xeon).", "s-dftd3, D3 dispersion energies at several volumes (10 atoms): 1 s on 4 vCPUs (Intel Xeon).", "Together these used 2.0 vCPU-hours."]}}